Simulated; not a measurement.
{"formula": "Y2VIr4Ge3", "space_group": "P-4m2", "property": "magnetic ground state among collinear orders", "method": {"name": "r²SCAN", "program": "dft", "known_error": "On metals of V to Ni other than oxides and halides in our tests, it told rightly whether a magnet has a net moment or is an antiferromagnet in 82 of 96, made strong magnets' net moments 14% too large on average, and gave moments to 13 of 22 that have no magnetic order. Its competing phases and elements may have used any of our builds. Put on one zero, their energies agreed within 0.13 meV per atom in nine of ten, but about one magnetic run in fifty ended in another state."}, "notes": ["The moments are spins alone, and a site's is that within a sphere whose radius is about 0.4 of its atom's shortest bond.", "A label such as Ir3 counts that element's sites, in the structure's order.", "The values with spin–orbit coupling rest on a further run, with no atom moved and the spins started along c. All the others leave it out.", "Plain r²SCAN's moments in the antiferromagnetic metals that we tested were about right where the measured ones are large, but 1 to 2 μB too high where those are about 2 μB or less. Plain r²SCAN also gives moments, small or large, to many metals that have no magnetic order."], "caution": "Some of these results are doubtful; see the notes after them.", "structure": {"cell": {"a": 4.106, "c": 10.457}, "sites": [["Y", "2g", 0, 0.5, 0.2561], ["V", "1a", 0, 0, 0], ["Ir", "1c", 0.5, 0.5, 0.5], ["Ir", "1d", 0, 0, 0.5], ["Ir", "2g", 0, 0.5, 0.8645], ["Ge", "1b", 0.5, 0.5, 0], ["Ge", "2g", 0, 0.5, 0.6318]], "relaxed_in": "r²SCAN", "starting_structure": "a calculated one from the Alexandria database"}, "values": {"magnetic_order": "antiferromagnetic", "kind_of_order_is_decided_in_this_method": false, "net_moment_μB_per_formula_unit": 0.0, "site_moments_μB": {"Y": [0.07, -0.07], "V": [1.05, -1.05], "Ir3": [0.07, -0.07]}, "with_spin_orbit": {"sizes_of_spin_moments_μB": {"V": 0.97}}, "without_it_on_the_same_k_points": {"sizes_of_spin_moments_μB": {"V": 1.09}}, "list_of_orders": [{"order": "parallel spins", "energy_meV_per_magnetic_atom": 0}, {"order": "the ground state's order (spins opposed in none of the V–V pairs at 4.11 Å and all at 10.46 Å)", "energy_meV_per_magnetic_atom": 1.6}, {"order": "spins opposed in 1/4 of the V–V pairs at 4.11 Å and none at 10.46 Å", "energy_meV_per_magnetic_atom": 15.3}, {"order": "spins opposed in half of the V–V pairs at 4.11 Å and none at 10.46 Å", "energy_meV_per_magnetic_atom": 46}, {"order": "spins opposed in all of the V–V pairs at 4.11 Å and none at 10.46 Å (0.7 μB on V)", "energy_meV_per_magnetic_atom": 82}]}, "ground_state": {"method": "r²SCAN", "program": "dft", "energy_above_hull_meV_per_atom": 56}, "notes_on_the_results": {"notes": ["By their coarse meshes of k-points, the list's energies can be several meV off.", "The magnetic order is undecided, since the lowest states are too close to rank with confidence. One of them has a net moment of 1.5 μB per formula unit, and the values are for another. Spins are parallel out to 9.18 Å, and opposed in all of the V–V pairs at 10.46 Å and in all at 11.23 Å. The spins form alternating (001) layers, 10.5 Å apart.", "This is the lowest state found from eight collinear starts. The list's distances and energies, per V, are from rougher runs with fewer k-points, on the structure relaxed from parallel spins. With the full k-points, and relaxed only where that promised a gain, this state lies 1.0 meV per V below parallel spins. Relaxing this order promised next to no gain, so its structure is the one to which the parallel start relaxed. The list leaves out further states, from +52 up."]}}